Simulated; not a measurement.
{"formula": "WMo2Br12", "space_group": "P-31m", "property": "orbital make-up of the electronic states", "method": {"name": "r²SCAN+U+rVV10 (U = 3 eV on W and 2.7 eV on Mo), with Löwdin's projections of the states", "program": "our DFT code", "known_error": "In our tests on eleven compounds of Cr to Ni, VASP's U, which acts on other orbitals than our DFT code's, gave the d states 1 to 9 points more of the valence edge, in one made the lowest empty state another band's, and moved the d states' centre up by up to 0.4 eV and the anion's p down by up to 0.6 in the five where those were compared, while another choice of orbitals often changes a share by 10 to 60% of itself."}, "notes": ["Our DFT code projects the states on free atoms' orbitals, made orthogonal by Löwdin's method, and our own script averages over energy, so counts and shares are approximate.", "A shell's centre is the mean energy of the middle 80% of its filled states, over all its element's atoms, and its marks are the means around their 10% and 90% points. Its count includes its share of the bonds, so a formally empty shell has one too.", "Energies are from the valence-band top, and states are counted down to −17 eV. A shell may have gaps between its marks, so its centre is a mean and needn't be a level. Weight in a distant band can pull a mark far out, and the centre too.", "The U lowers the filled states of the shell that it acts on and raises the empty ones, so these figures depend on its size.", "The shares of the highest filled and the lowest empty state are means over any states that are degenerate with them. Those within 0.3 eV can differ, since a flatter band nearby can outweigh that state.", "The rest of the states lies in shells that aren't named, such as most elements' outer s, or in no orbital, as between the atoms. Most metals' empty p shells aren't projected on, so their neighbours' counts and shares take in part of that weight.", "These states are calculated without spin–orbit coupling, which would split Br 4p and W 5d.", "The remaining notes are on the crystal's structure and ground state.", "r²SCAN+U+rVV10 can choose the wrong magnetic order, or give one to a crystal that really has none."], "caution": "The crystal's structure or ground state is in some doubt; see the notes after the results.", "structure": {"cell": {"a": 6.486, "c": 12.058}, "sites": [["W", "1a", 0, 0, 0], ["Mo", "2d", "1/3", "2/3", 0.5], ["Br", "6k", 0.3104, 0, 0.1174], ["Br", "6k", 0.342, 0, 0.6262]], "relaxed_in": "r²SCAN+U+rVV10 (U = 3 eV on W and 2.7 eV on Mo)", "starting_structure": "a calculated one, made by putting other elements into a structure from the Materials Project or the Crystallography Open Database and relaxing it with the learned potential PET-OMat"}, "values": {"filled_shells": {"W 5d": {"electrons_per_atom": 4.3, "centre_eV": null, "lower_mark_eV": null, "upper_mark_eV": -2.2}, "Mo 4d": {"electrons_per_atom": 4.6, "centre_eV": -2.54, "lower_mark_eV": -5.3, "upper_mark_eV": -0.3}, "Br 4p": {"electrons_per_atom": 5.3, "centre_eV": -1.93, "lower_mark_eV": -3.9, "upper_mark_eV": -0.3}}, "shares_within_0.3_eV_of_the_valence_band_top_percent": {"Br 4p": 86, "Mo 4d": 13, "W 5d": 1, "the rest": 1}, "shares_within_0.3_eV_of_the_conduction_band_bottom_percent": {"W 5d": 63, "Br 4p": 34, "the rest": 2}, "shares_of_the_highest_filled_state_percent": {"Br 4p": 80, "Mo 4d": 19, "the rest": 1}, "shares_of_the_lowest_empty_state_percent": {"W 5d": 67, "Br 4p": 30, "Mo 4d": 1, "the rest": 2}}, "ground_state": {"method": "r²SCAN+U+rVV10", "program": "our DFT code", "energy_above_hull_meV_per_atom": 2, "magnetic_order": "antiferromagnetic"}, "notes_on_the_results": {"notes": ["Part of W 5d lies far down, among the s bands, which pull its lower mark down to −8.7 eV, and can pull its centre too, which comes out at −3.53 eV, so neither is given as a value.", "The remaining notes are on the crystal's structure and ground state.", "A U works against bonds between atoms of Mo or W, and favours moments in their place. In this crystal, atoms of Mo or W have moments, and their polyhedra share edges or faces. Not all such neighbours really bond. But if these do, their moments, their couplings and the gap may be false, and a form with shorter bonds may be more stable.", "The gap in r²SCAN+U+rVV10 may be too narrow, but a U on Mo or W can also open a gap in a crystal that is really a metal."]}, "run_times": {"this_property": ["Our DFT code, r²SCAN+U+rVV10 single point with density of states (15 atoms, 75 k-points, 500-point k-mesh for the density of states, spin-polarised): 80 s on 16 vCPUs (Intel Xeon)."]}}